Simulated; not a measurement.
{"material": "amorphous As₂₄Ge₁₉Sb₁₁Se₄₆", "family": "infrared chalcogenide glasses", "design": {"base": "Se", "second": "Sb", "second_percent": 11, "third": "Ge", "third_percent": 19, "fourth": "As", "fourth_percent": 24}, "nominal_atomic_percent": {"As": 24.0, "Ge": 19.0, "Sb": 11.0, "Se": 46.0}, "method": "One cell of this glass, which learned potentials quenched from the melt and DFT then relaxed. One cell's values scatter about the glass's. The melts were cooled under a load, which was chosen to bring six trial glasses near their measured densities. So fast a quench leaves more disorder than a real glass has, and the composition may really crystallise or unmix. VASP then calculated the cells in r²SCAN+rVV10 at one k-point, without spin. A cell counts as relaxed if no force is over 0.15 eV/Å. A learned potential proposes how the ions follow a strain or a field, and directions in which it slides are pinned. That can leave one cell's modulus a fifth too high. The moduli are Voigt's averages, an upper bound. Neighbours are counted within 0.4 Å of the sum of their covalent radii but not across four-membered rings, and their means are over the atoms. The mean bond length averages each kind of bond's median. The formation energy is from the elements' crystals and molecules, whose runs had their own cutoff and k-meshes, with no correction. The electrons' responses are plain r²SCAN's. The spectrum is of independent electrons on a finer mesh, with the empty bands raised by HSE06's shift. Tauc's line is fitted where α is 100,000 to 400,000 per cm. The index is at 1550 nm, from that spectrum alone. The index leaves out the defects' absorption, below the Tauc gap or under 0.25 eV in r²SCAN. A nearly gapless cell's index can be a fifth from the others'.", "check_against_measurements": {"summary": "Against measurements on chalcogenide films and glasses, this method's mean error, and its root-mean-square error in a change, were: density 3% low and 4% (32 cases, and 1 with no value); Young's modulus 14% low and 20% (32 cases); index 7% high and 11% (18 cases); dielectric constant κ 4% high and 24% (8 cases, and 2 with no value); Tauc gap 22% low and 29% (27 cases). Over amorphous materials of all sorts, they were 1% high and 2% for 50 bond lengths, and 1% high and 13% for 53 coordination numbers. Between like materials the Tauc gap did no better than predicting no change. There were too few cases to judge dielectric constant κ. No formation energy or thermal conductivity was compared.", "properties": {"density": {"bar": "met", "least_change_taken_as_resolved": "10%"}, "Young's modulus": {"bar": "missed, with an error in a change of 20%, against a bar of 13% and 44% for predicting no change", "least_change_taken_as_resolved": "22%"}, "refractive index": {"bar": "missed, with an error in a change of 11%, against a bar of 3.5% and 22% for predicting no change", "least_change_taken_as_resolved": "13%"}, "mean bond length": {"bar": "missed, with an error in a change of 2.7% among films, against a bar of 2% and 22% for predicting no change", "least_change_taken_as_resolved": "4%"}, "mean coordination number": {"bar": "missed, with an error in a change of 13% (15% among films), against a bar of 10% and 69% for predicting no change", "least_change_taken_as_resolved": "17%"}}, "failed": {"Tauc gap, between like materials": "an error in a change of 29%, against a bar of 9% and 24% for predicting no change"}}, "atoms_in_the_cell": {"As": 23, "Ge": 19, "Sb": 11, "Se": 45}, "density_g_per_cm3": 4.69, "youngs_modulus_gpa": 21.771, "mean_coordination": 2.694, "mean_bond_length_angstrom": 2.485, "formation_energy_ev_per_atom": -0.101, "static_dielectric_constant": 13.633, "refractive_index": 3.144, "tauc_gap_ev": 1.072, "bulk_modulus_gpa": 15.688, "shear_modulus_gpa": 8.58, "electronic_dielectric_constant": 9.093, "hse06_gap_between_levels_at_gamma_ev": 0.963, "failures": [], "structure_from_the_learned_potential": {"cubic_cell_side_angstrom": 14.067, "positions_angstrom": {"As": [[6.853, 11.549, 10.097], [10.186, 11.938, 10.823], [7.895, 0.128, 12.775], [9.278, 12.333, 5.468], [9.557, 4.915, 9.664], [13.71, 6.68, 12.886], [1.96, 0.574, 5.652], [3.644, 12.782, 5.972], [0.648, 8.578, 11.75], [12.608, 9.705, 10.997], [8.296, 13.515, 10.424], [3.47, 2.521, 5.682], [5.068, 11.869, 11.77], [9.796, 11.787, 3.106], [14.048, 10.942, 2.361], [3.831, 12.96, 8.475], [5.395, 0.075, 12.664], [9.347, 9.465, 3.868], [8.505, 10.176, 11.34], [12.141, 0.483, 4.261], [8.896, 2.584, 9.961], [10.757, 0.13, 6.247], [7.317, 13.799, 4.984]], "Ge": [[2.292, 3.76, 3.929], [4.515, 1.802, 8.255], [3.479, 8.746, 7.295], [11.947, 12.363, 7.252], [6.452, 8.22, 5.507], [3.704, 7.965, 2.894], [5.149, 1.367, 4.087], [1.78, 0.272, 8.108], [6.328, 11.172, 13.745], [0.991, 10.925, 7.955], [4.178, 2.996, 0.817], [7.855, 2.506, 7.75], [0.953, 7.419, 9.584], [13.216, 11.695, 0.149], [12.203, 12.077, 3.635], [10.04, 8.28, 6.162], [3.431, 11.386, 1.861], [4.401, 8.3, 0.513], [8.47, 1.815, 4.306]], "Sb": [[10.165, 5.871, 3.211], [10.959, 4.901, 12.011], [8.974, 8.372, 9.436], [4.936, 3.88, 11.715], [11.395, 0.998, 11.825], [1.432, 4.28, 7.58], [13.036, 3.774, 4.549], [7.64, 6.242, 10.971], [1.57, 5.733, 0.542], [12.689, 7.83, 0.953], [0.545, 0.615, 13.838]], "Se": [[0.738, 12.353, 12.582], [1.402, 7.62, 2.374], [0.92, 5.512, 4.938], [13.715, 5.499, 9.1], [3.229, 6.999, 9.062], [8.484, 12.182, 13.934], [4.565, 6.833, 4.834], [3.88, 4.773, 2.389], [8.187, 6.657, 5.701], [9.312, 3.239, 6.018], [5.529, 12.428, 1.548], [13.907, 8.885, 7.976], [6.284, 3.484, 13.9], [3.775, 10.116, 3.826], [2.915, 10.1, 14.029], [2.74, 3.036, 12.984], [12.229, 13.835, 0.631], [7.085, 0.221, 7.301], [13.834, 12.906, 8.855], [6.616, 8.808, 13.908], [6.994, 9.89, 3.863], [0.568, 2.577, 2.824], [9.037, 6.228, 13.163], [11.727, 6.926, 4.968], [12.518, 10.709, 5.631], [9.633, 8.108, 1.906], [3.686, 1.11, 2.081], [2.944, 10.768, 9.245], [10.327, 11.181, 8.536], [10.313, 1.242, 2.851], [10.023, 2.751, 13.137], [1.543, 12.784, 2.384], [12.095, 5.326, 1.49], [2.15, 2.253, 9.434], [11.12, 1.941, 9.391], [6.765, 3.044, 3.246], [13.599, 2.63, 6.837], [13.706, 2.121, 11.941], [5.881, 3.851, 8.058], [3.573, 6.628, 13.136], [5.906, 9.191, 7.578], [5.648, 1.511, 10.684], [11.337, 7.748, 10.439], [11.704, 10.049, 13.308], [1.558, 11.529, 5.769]]}}, "structure_relaxed_by_dft": {"cubic_cell_side_angstrom": 14.147, "positions_angstrom": {"As": [[6.68, 11.448, 10.274], [10.094, 11.819, 10.668], [8.09, 0.055, 12.679], [9.162, 12.238, 5.352], [9.768, 4.783, 9.675], [13.745, 6.828, 13.024], [1.928, 0.845, 5.94], [3.473, 13.04, 6.058], [0.574, 8.811, 11.971], [12.532, 9.79, 11.177], [8.183, 13.406, 10.347], [3.505, 2.693, 5.579], [5.025, 12.111, 11.999], [9.833, 11.74, 3.018], [0.027, 11.047, 2.385], [3.775, 13.352, 8.5], [5.625, 0.237, 12.791], [9.38, 9.409, 3.84], [8.461, 10.089, 11.464], [12.12, 0.303, 4.381], [9.06, 2.452, 9.916], [10.671, 13.953, 6.295], [7.253, 13.825, 4.938]], "Ge": [[2.194, 3.884, 3.862], [4.619, 2.239, 7.856], [3.564, 9.031, 7.496], [11.828, 12.088, 7.324], [6.441, 8.155, 5.54], [3.73, 8.068, 2.977], [5.149, 1.441, 4.065], [1.576, 0.735, 8.53], [6.312, 11.316, 13.905], [0.916, 11.085, 8.07], [4.188, 3.073, 0.766], [8.055, 2.461, 7.679], [1.071, 7.672, 9.82], [13.329, 11.803, 0.177], [12.23, 12.012, 3.71], [9.991, 8.163, 6.176], [3.47, 11.498, 2.02], [4.418, 8.411, 0.584], [8.514, 1.706, 4.25]], "Sb": [[10.157, 5.759, 3.172], [11.187, 4.749, 12.018], [8.948, 8.267, 9.568], [5.035, 3.892, 11.691], [11.682, 0.769, 11.724], [1.45, 4.666, 7.682], [13.106, 3.675, 4.622], [7.812, 5.989, 11.062], [1.582, 5.84, 0.539], [12.72, 7.809, 1.106], [0.69, 0.627, 13.815]], "Se": [[0.782, 12.364, 12.674], [1.427, 7.825, 2.263], [0.711, 5.597, 4.621], [14.071, 5.605, 9.608], [3.388, 7.399, 9.372], [8.517, 12.255, 13.982], [4.48, 6.872, 4.931], [3.86, 4.849, 2.362], [8.155, 6.544, 5.648], [9.559, 3.056, 5.935], [5.621, 12.466, 1.732], [0.036, 8.875, 7.998], [6.3, 3.567, 13.979], [3.685, 10.191, 3.991], [2.969, 10.248, 0.084], [2.792, 3.158, 12.995], [12.465, 14.002, 0.586], [7.146, 0.23, 7.261], [13.488, 12.66, 8.948], [6.616, 8.932, 13.998], [6.989, 9.759, 3.829], [0.582, 2.439, 2.913], [9.23, 5.951, 13.255], [11.69, 6.859, 4.938], [12.496, 10.54, 5.614], [9.664, 8.024, 1.875], [3.765, 1.162, 2.021], [2.958, 11.162, 9.29], [9.994, 10.984, 8.408], [10.347, 1.035, 2.824], [10.308, 2.533, 13.05], [1.565, 12.93, 2.461], [12.128, 5.295, 1.46], [2.725, 2.986, 9.317], [11.274, 1.738, 9.306], [6.848, 3.072, 3.258], [13.707, 2.949, 7.076], [13.959, 1.986, 11.787], [6.287, 4.055, 7.966], [3.593, 6.769, 13.243], [6.077, 9.18, 7.636], [5.664, 1.503, 10.731], [11.331, 7.789, 10.666], [11.71, 10.193, 13.503], [1.387, 11.785, 5.867]]}}, "run_times": ["melt and quench on a learned NEP in LAMMPS, and an anneal on PET-MAD-S 1.6, 6 runs (98 to 102 atoms): 1,556 to 1,648 s each on 4 vCPUs (AMD EPYC).", "r²SCAN+rVV10 relaxation in VASP, 6 runs (98 to 102 atoms): 429 to 1,632 s each on 16 vCPUs (AMD EPYC).", "r²SCAN response to a field in VASP, 4 runs (98 to 102 atoms): 2,471 to 4,043 s each on 16 vCPUs (AMD EPYC).", "r²SCAN+rVV10 force constants in VASP, 3 runs (98 to 102 atoms): 418 to 565 s each on 16 vCPUs (AMD EPYC, Intel Xeon).", "r²SCAN+rVV10 elastic constants in VASP, 6 runs (98 to 102 atoms): 713 to 1,601 s each on 16 vCPUs (AMD EPYC, Intel Xeon).", "HSE06 levels in VASP, 4 runs (98 to 102 atoms): 127 to 278 s each on 16 vCPUs (AMD EPYC, Intel Xeon).", "r²SCAN optical spectrum in VASP, 4 runs (98 to 102 atoms): 464 to 947 s each on 16 vCPUs (AMD EPYC, Intel Xeon).", "r²SCAN+rVV10 force constants in VASP, with no result: 281 s on 16 vCPUs (AMD EPYC)."]}